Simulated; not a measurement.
{"formula": "Sr4Ca5La", "space_group": "P4/mmm", "property": "magnetic moments under pressure", "method": {"name": "r²SCAN, from cells of slightly less and more volume with the shape and atoms relaxed, at 0 K", "program": "dft", "known_error": "In our tests of r²SCAN on three strongly magnetic metals, the net moment's fall with pressure was within 12% of the measured one in two of them, but three times too small in YFe₂, and in 29 crystals whose d ln m/d ln V was 1 or more, another meta-GGA found no magnetic order in half, and typically differed by a factor of two in the rest."}, "notes": ["The remaining notes are on the crystal's structure and ground state.", "r²SCAN can give a metal moments that are too large, or that the real one lacks, and can choose the wrong order."], "caution": "Some of these results are doubtful; see the notes after them.", "structure": {"cell": {"a": 4.125, "c": 28.146}, "sites": [["Sr", "2g", 0, 0, 0.1039], ["Sr", "2g", 0, 0, 0.311], ["Ca", "1c", 0.5, 0.5, 0], ["Ca", "2h", 0.5, 0.5, 0.2078], ["Ca", "2h", 0.5, 0.5, 0.4124], ["La", "1b", 0, 0, 0.5]], "relaxed_in": "r²SCAN", "starting_structure": "a calculated one from the Alexandria database"}, "values": {"log_moment_slope_with_log_volume": 1.82, "hydrostatic_bulk_modulus_GPa": 15.4}, "ground_state": {"method": "r²SCAN", "program": "dft", "energy_above_hull_meV_per_atom": 43, "magnetic_order": "ferromagnetic"}, "notes_on_the_results": {"notes": ["With 2% less and more volume (steps of 0.02 in ln V), and the shape and atoms relaxed, in the same magnetic order, the pressure changes by +0.32 and −0.30 GPa, which is a bulk modulus of 15.4 GPa. Each 1% of volume changes a by 0.30% and c by 0.39%.", "The integral of the spin density's size, which is 0.28 μB per atom, changes by −3.33% when squeezed and by +3.95% when stretched, so d ln m/d ln V is 1.82. The net moment changes by −0.064 and +0.068 μB per formula unit.", "Its elastic constants didn't settle whether the structure is mechanically stable, and these results are for it with its symmetry kept."]}, "run_times": {"this_property": ["r²SCAN relaxation in a fixed cell, 7 runs (10 atoms, 196 k-points, spin-polarised): from 23 s (1 step) to 2.6 min (3 steps) on 16 vCPUs, summing to 7.5 min."]}}